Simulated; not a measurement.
{"formula": "YScCu2", "space_group": "P4/mmm", "property": "Bader charges", "method": {"name": "r²SCAN, with Bader's analysis of the density", "program": "our DFT code", "known_error": "In our tests on over 100 crystals, our DFT code's and VASP's mean charges of an element differed by 0.01 e in the median, and by about 0.3 e at most, in perchlorates, where our DFT code's match a calculation with all the electrons."}, "notes": ["A Bader charge is not an oxidation state: in a salt it's usually smaller, and in an alloy it also counts how the atoms share the space.", "Our own script averages the atoms' charges, and gives any maximum of the density on a bond between two like atoms of a non-metal or metalloid to those atoms.", "Electrons between the atoms, as in an electride, count as an atom's unless the density has a maximum there."], "caution": "The crystal's structure or ground state is in some doubt; see the notes after the results.", "structure": {"cell": {"a": 3.344, "c": 6.717}, "sites": [["Y", "1a", 0, 0, 0], ["Sc", "1b", 0, 0, 0.5], ["Cu", "2h", 0.5, 0.5, 0.2832]], "relaxed_in": "r²SCAN", "starting_structure": "a calculated one from the Alexandria database"}, "values": {"mean_charges_e": {"Y": 1.48, "Sc": 1.49, "Cu": -1.49}, "mean_basin_volumes_Å3": {"Y": 16.8, "Sc": 11.7, "Cu": 23.4}}, "ground_state": {"method": "r²SCAN", "program": "our DFT code", "energy_above_hull_meV_per_atom": 18, "magnetic_order": "none"}, "notes_on_the_results": {"notes": ["The remaining notes are on the crystal's structure and ground state.", "Learned potentials relaxed some other structures of this formula and put them higher, and DFT didn't calculate them, so one may still be lower."]}, "run_times": {"this_property": ["Our DFT code, r²SCAN single point with Bader charges (4 atoms, 2,744 k-points): 19 s on 4 vCPUs (AMD EPYC)."]}}